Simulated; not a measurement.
{"formula": "BaMgPtAl", "space_group": "R3m", "property": "optical response and colour of a metal", "method": {"name": "r²SCAN", "program": "dft", "known_error": "In our tests on 21 metals, its reflectance near 633 nm missed the measured one by 4 percentage points in the median, but by 19 to 28 in copper, TiN and AuAl₂, and in an earlier test by 38 in VN."}, "notes": ["The spectrum is that of independent particles, without local fields or spin–orbit coupling. The free electrons' damping isn't calculated, but taken as 0.1 eV. The transitions between bands are smeared by 0.1 eV, and their lifetimes, which would smooth peaks and dips, are left out.", "A reflectance is a flat surface's at normal incidence, and the colour is that of its mirror reflection in daylight. They and ε are means over polarisations. The film is free-standing and has that mean ε, and the sunlight is AM1.5G. The sphere is far smaller than the wavelength, and a value for a range is a mean over photon energy. The dip is the lowest clear local minimum from 390 to 750 nm, and its place is only rough.", "The lowest plasmon is taken as the first energy at which ε₁ rises through zero with an ε₂ under 2, or under 5 if that zero is sharp. The strongest peak of energy loss can lie far higher."], "values": {"unscreened_plasma_energy_of_free_electrons_eV": 4.18, "least_unscreened_plasma_energy_over_polarisations_eV": 1.08, "polarisation_of_plasmon_and_onset": "across c", "lowest_plasmon_eV": 2.82, "interband_onset_eV": null, "width_of_clear_window_above_plasmon_eV": 0.0, "reflectance_percent": {"450 nm": 30, "550 nm": 58, "633 nm": 63, "650 nm": 63}, "permittivity_at_633_nm": {"ε1": -8.3, "ε2": 10}, "dip_in_reflectance": {"wavelength_nm": 430, "reflectance_percent": 23}, "interband_ε2": {"0.5 eV": 37, "0.75 eV": 21, "1 eV": 19, "1.25 eV": 22, "1.5 eV": 17, "2 eV": 9.1, "3 eV": 5.9, "5 eV": 4.7}, "plasmonic_quality_−ε1/ε2_at_633_nm": 0.81, "colour_CIELAB": {"L*": 81, "a*": -5, "b*": 27, "C*": 27}, "sunlight_absorbed_by_an_opaque_piece_percent": 43, "daylight_through_a_10_nm_film_percent": 52, "width_of_hyperbolic_range_eV": 0.07, "absorption_of_a_small_sphere_in_water_um2_per_um3": {"400 to 700 nm": 32, "700 to 1350 nm": 5.7}, "mean_interband_ε2_from_800_to_2500_nm": 22}, "structure": {"cell": {"a": 4.455, "c": 18.722}, "sites": [["Ba", "3a", 0, 0, 0], ["Mg", "3a", 0, 0, 0.1833], ["Pt", "3a", 0, 0, 0.4661], ["Al", "3a", 0, 0, 0.7956]], "relaxed_in": "r²SCAN", "starting_structure": "a calculated one from the Alexandria database"}, "ground_state": {"method": "r²SCAN", "program": "dft", "energy_above_hull_meV_per_atom": 97, "magnetic_order": "none"}, "notes_on_the_results": {"notes": ["The free electrons' plasma energy is 4.18 eV (5.1 across c and 1.1 along c). The plasmon is given for light polarised across c, where the crystal conducts best. With the transitions between bands, the lowest plasmon lies at 2.82 eV, where that polarisation's ε₁ rises through zero and ε₂, with the free electrons' part, is 2.8. With such a loss a zero counts only if its width is under a fifth of its energy, and this one's width is 0.41 eV. By axis, the lowest plasmons are: 2.82 eV across c and none under 8 eV (a zero at 0.15 eV is too damped) along c.", "Up to 8 eV, the mean ε₂ of the transitions between bands has local peaks of 43 at 0.4 eV and 9.0 at 3.3 eV. For light polarised across c, the ε₂ of the transitions between bands is already over 1 at 0.3 eV, the lowest energy that is looked at, so no onset is given. It is over 1 at the plasmon, so no clear window, in which it would stay under 1, opens there.", "At 633 nm, by axis, ε is −12 + 10i across c and −0.67 + 11i along c. Depending on the polarisation, it reflects 72% across c and 45% along c, a contrast of 27 points.", "Between 0.5 and 5 eV, a small sphere of it in water absorbs with its most prominent peak at 2.59 eV, where its cross-section for each volume is 71 μm² per μm³ and ε is −3.2 + 2.8i for the polarisation that absorbs most. By 5 eV that cross-section has risen further, to 96. The sphere's plasmon needs ε₁ near −3.5 and a small ε₂.", "From 0.3 eV, the lowest energy that is looked at, to 0.37 eV the crystal is hyperbolic: ε₁ is negative for one polarisation and positive for another, and in both larger in size than ε₂. The loss matters least at 0.30 eV, where ε is −197 + 130i across c and 26 + 20i along c. Its upper end is set by the positive ε₁, and just beyond it ε is 23 + 24i along c."]}, "run_times": {"this_property": ["r²SCAN single point with independent-particle optics (4 atoms, 675 k-points, 62 bands, k·p interpolation between the k-points): 54 s on 4 vCPUs (AMD EPYC)."]}}